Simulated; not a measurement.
{"formula": "HfFePt2", "space_group": "I4/mmm", "property": "relaxed structure and formation energy", "method": {"name": "r²SCAN", "program": "our DFT code", "known_error": "On magnetic metals in our tests, it missed measured formation enthalpies by 0.08 eV per atom and volumes by 2% on average. Its competing phases and elements may have used any of our builds. Put on one zero, their energies agreed within 0.13 meV per atom in nine of ten, but about one magnetic run in fifty ended in another state."}, "notes": ["A learned potential took the relaxation's first steps, and DFT finished it. No distortion of lower symmetry was looked for, except any that an order of spins or orbitals brings, so the crystal may be unstable against one.", "The values with spin–orbit coupling rest on a further run, with no atom moved and the spins started along c. All the others leave it out. In our tests on six compounds, our DFT code and VASP differed by 0.01 eV per atom on average in the coupling's effect on the formation energy.", "The hull is built from a list of measured and predicted phases of these elements, in the same method. Most of those were relaxed by a learned potential and then loosely by DFT, which in a few left the potential's cell as it was.", "In our tests the cohesive energies of 22 transition metals missed by 0.4 eV per atom on average, and a compound carries its elements' errors in proportion.", "The states at the Fermi level are averaged over about 0.1 eV.", "The formation energy is relative to hcp Hf, ferromagnetic bcc Fe and fcc Pt.", "Our list of phases has no other structure of this formula, so none was compared.", "r²SCAN puts the magnetic metals Cr, Fe and Co too low in energy beside many of their compounds, so one that has been made can seem unstable, most of all where that element is among its competing phases. In our tests, the formation energies of CoSb, Co₂P, Zr₂Co, HfCo₂, FeGe, FeSi and Cr₃Si lay about 0.1 to 0.2 eV per atom above measured ones, but those of Pt's alloys with Cr or Fe (CrPt₃, FePt, FePt₃ and Fe₃Pt) lay about as far below.", "r²SCAN can give a metal moments that are too large, or that the real one lacks, and can choose the wrong order."], "structure": {"cell": {"a": 3.977, "c": 7.902}, "sites": [["Hf", "2a", 0, 0, 0], ["Fe", "2b", 0, 0, 0.5], ["Pt", "4d", 0, 0.5, 0.25]], "relaxed_in": "r²SCAN", "before_relaxation": {"source": "a calculated one from the Alexandria database", "space_group": "I4/mmm", "cell": {"a": 3.965, "c": 8.005}, "sites": [["Hf", "2a", 0, 0, 0], ["Fe", "2b", 0, 0, 0.5], ["Pt", "4d", 0, 0.5, 0.25]]}}, "values": {"formation_energy_eV_per_atom": -0.83, "energy_above_hull_meV_per_atom": 52, "cohesive_energy_eV_per_atom": 6.43, "band_gap_eV": 0.0, "states_at_fermi_level_per_eV_per_atom": 0.44, "unenhanced_sommerfeld_coefficient_mJ_per_K2_per_mol_of_atoms": 1.04, "density_g_per_cm3": 16.59, "volume_Å3_per_atom": 15.62, "magnetic_order": "ferromagnetic", "kind_of_order_is_decided_in_this_method": true, "net_moment_μB_per_formula_unit": 2.84, "formation_energy_with_spin_orbit_eV_per_atom": -0.82, "band_gap_with_spin_orbit_eV": 0.0, "states_at_fermi_level_with_spin_orbit_per_eV_per_atom": 0.43, "dimensions_of_bonding": 3, "is_polar": false, "nearest_neighbours_Å": {"Fe–Pt": 2.8, "Hf–Pt": 2.8}, "neighbours": {"Hf": "8 Pt at 2.80 Å and 4 Fe at 2.81 Å [cuboctahedron]", "Fe": "8 Pt at 2.80 Å and 4 Hf at 2.81 Å [cuboctahedron]", "Pt": "4 Hf at 2.80 Å, 4 Fe at 2.80 Å and 4 Pt at 2.81 Å [cuboctahedron]"}, "shortest_distances_of_other_pairs_Å": {"Hf–Hf": 3.98, "Fe–Fe": 3.98}, "lowest_mixture_of_other_formulas": [{"formula": "Hf7Pt10", "space_group": "Cmce", "share_of_atoms": 0.386, "formation_energy_eV_per_atom": -1.201, "structure_is_by_analogy": true}, {"formula": "HfPt3", "space_group": "P6_3/mmc", "share_of_atoms": 0.364, "formation_energy_eV_per_atom": -1.15, "structure_is_from": "the Materials Project"}, {"formula": "Fe", "share_of_atoms": 0.25}], "energy_above_that_mixture_meV_per_atom": 52}, "run_times": {"relaxation_and_ground_state": ["The learned potential PET-OMat, first guess at the structure, which DFT may not use (4 atoms): 11 s on 4 vCPUs (AMD EPYC).", "Our DFT code, r²SCAN single point, 6 runs: from 6 s (4 atoms, 800 k-points, spin-polarised, light settings) to 23 s (8 atoms, 300 k-points, spin-polarised, light settings) on 4 vCPUs, summing to 77 s.", "Our DFT code, r²SCAN single point, 3 runs (spin-polarised): from 6 s (8 atoms, 300 k-points, light settings) to 12 s (8 atoms, 700 k-points) on 16 vCPUs (AMD EPYC), summing to 30 s.", "Our DFT code, r²SCAN relaxation (4 atoms, 600 k-points, spin-polarised, 5 steps): 10 s on 4 vCPUs (AMD EPYC).", "Our DFT code, r²SCAN relaxation, 3 runs (spin-polarised): from 15 s (8 atoms, 320 k-points, 5 steps) to 25 s (8 atoms, 700 k-points, 4 steps) on 16 vCPUs, summing to 60 s.", "Our DFT code, r²SCAN single point with band energies (4 atoms, 3,456 k-points, bands at 301 k-points, spin-polarised): 13 s on 16 vCPUs (AMD EPYC).", "Our DFT code, r²SCAN single point with density of states (4 atoms, 2,000 k-points, spin-polarised): 58 s on 4 vCPUs (Intel Xeon).", "Our DFT code, r²SCAN+SOC single point with density of states (4 atoms, 2,000 k-points): 15 s on 16 vCPUs (AMD EPYC).", "Together these used 42 vCPU-minutes."]}}